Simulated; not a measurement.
{"formula": "Sc4TaRh5", "space_group": "P4/mmm", "property": "Bader charges", "method": {"name": "r²SCAN, with Bader's analysis of the density", "program": "our DFT code", "known_error": "In our tests on over 100 crystals, our DFT code's and VASP's mean charges of an element differed by 0.01 e in the median, and by about 0.3 e at most, in perchlorates, where our DFT code's match a calculation with all the electrons."}, "notes": ["Sites are numbered by element in the order of the structure's list, and are given only where an element's atoms differ by 0.05 e or more.", "A Bader charge is not an oxidation state: in a salt it's usually smaller, and in an alloy it also counts how the atoms share the space.", "Our own script averages the atoms' charges, and gives any maximum of the density on a bond between two like atoms of a non-metal or metalloid to those atoms.", "Electrons between the atoms, as in an electride, count as an atom's unless the density has a maximum there.", "The values leave out spin–orbit coupling."], "values": {"mean_charges_e": {"Sc": 1.57, "Ta": 1.33, "Rh": -1.52}, "charges_of_unlike_sites_e": {"Rh1": -1.59, "Rh2": -1.41, "Rh3": -1.6}, "mean_basin_volumes_Å3": {"Sc": 10.1, "Ta": 13.8, "Rh": 22.1}}, "structure": {"cell": {"a": 3.169, "c": 16.405}, "sites": [["Sc", "2g", 0, 0, 0.2014], ["Sc", "2g", 0, 0, 0.4004], ["Ta", "1a", 0, 0, 0], ["Rh", "1d", 0.5, 0.5, 0.5], ["Rh", "2h", 0.5, 0.5, 0.0942], ["Rh", "2h", 0.5, 0.5, 0.2991]], "relaxed_in": "r²SCAN", "starting_structure": "a calculated one from the Alexandria database"}, "ground_state": {"method": "r²SCAN", "program": "our DFT code", "energy_above_hull_meV_per_atom": 49, "magnetic_order": "none"}, "run_times": {"this_property": ["Our DFT code, r²SCAN single point with Bader charges (10 atoms, 484 k-points): 24 s on 4 vCPUs (AMD EPYC)."]}}